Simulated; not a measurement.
{"formula": "SrZnSi2", "space_group": "Pnma", "property": "orbital make-up of the electronic states", "method": {"name": "r²SCAN, with Löwdin's projections of the states", "program": "our DFT code", "known_error": "In our tests on 61 crystals, our DFT code and VASP agreed within 0.05 eV on a centre and 1 point on a share nine times in ten, but another choice of orbitals often changes a share by 10 to 60% of itself, and typically moves a centre by 0.1 eV, or by 0.3 for an early metal's d and 0.7 for a metal's p."}, "notes": ["Our DFT code projects the states on free atoms' orbitals, made orthogonal by Löwdin's method, and our own script averages over energy, so counts and shares are approximate.", "A shell's centre is the mean energy of the middle 80% of its filled states, over all its element's atoms, and its marks are the means around their 10% and 90% points. Its count includes its share of the bonds, so a formally empty shell has one too.", "In our tests against measurement (in arXiv:1505.05245 and arXiv:2007.11150), r²SCAN put the d states of Zn and Cd 1.6 to 3.2 eV too high.", "Energies are from the Fermi level, and states are counted down to −17 eV. A shell may have gaps between its marks, so its centre is a mean and needn't be a level. Weight in a distant band can pull a mark far out, and the centre too.", "Densities of states are of both spins, and are converged to about 5%, except beside narrow peaks and in dips. Those at the Fermi level are averaged over about 0.1 eV, so beside a steep edge they take in its tail.", "The rest of the states lies in shells that aren't named, such as most elements' outer s, or in no orbital, as between the atoms. Most metals' empty p shells aren't projected on, so their neighbours' counts and shares take in part of that weight.", "The empty d shell of Sr is projected on for the shares, and not for the counts.", "The d shell of Sr is wide enough to take in part of the neighbours' states, so its weight at the Fermi level can be too high."], "values": {"filled_shells": {"Zn 3d": {"electrons_per_atom": 10.0, "centre_eV": -8.07, "lower_mark_eV": -8.4, "upper_mark_eV": -7.8}, "Si 3p": {"electrons_per_atom": 3.5, "centre_eV": -3.55, "lower_mark_eV": -7.7, "upper_mark_eV": -1.2}}, "states_at_the_fermi_level_per_eV_per_atom": 0.13, "mean_states_per_eV_per_atom_in_ranges_from_the_fermi_level": {"−1.5 to 0 eV": 0.25, "−0.3 to 0 eV": 0.13, "0 to 0.3 eV": 0.21, "0 to 1.5 eV": 0.39}, "shares_at_the_fermi_level_percent": {"Si 3p": 47, "Sr 4d": 24, "Zn 3d": 1, "the rest": 27}, "states_at_the_fermi_level_per_eV_per_atom_of_its_element": {"Sr 4d": 0.12, "Zn 3d": 0.005, "Si 3p": 0.12}}, "structure": {"cell": {"a": 14.127, "b": 4.278, "c": 10.859}, "sites": [["Sr", "4c", 0.055, 0.25, 0.2471], ["Sr", "4c", 0.3011, 0.25, 0.0122], ["Zn", "4c", 0.0559, 0.25, 0.9438], ["Zn", "4c", 0.3005, 0.25, 0.3093], ["Si", "4c", 0.0318, 0.25, 0.5318], ["Si", "4c", 0.1109, 0.25, 0.7207], ["Si", "4c", 0.2827, 0.25, 0.7191], ["Si", "4c", 0.3702, 0.25, 0.5262]], "relaxed_in": "r²SCAN", "starting_structure": "a calculated one from the Alexandria database"}, "ground_state": {"method": "r²SCAN", "program": "our DFT code", "energy_above_hull_meV_per_atom": 50, "magnetic_order": "none"}, "notes_on_the_results": {"notes": ["Within 1.5 eV of the Fermi level the density of states, per eV and atom and averaged over about 0.1 eV, is highest (0.56) at +1.00 eV. Within 1.5 eV of the Fermi level it is lowest (0.096) at −0.05 eV."]}, "run_times": {"this_property": ["Our DFT code, r²SCAN single point with density of states, 2 runs (32 atoms, 96 k-points, 450-point k-mesh for the density of states): 57 s to 2.8 min each on 16 vCPUs.", "Of these, the runs added for the analysis of the shells (methods run: r²SCAN) used 45 vCPU-minutes.", "Of these, the runs added for the analysis of the Fermi level (methods run: r²SCAN) used 15 vCPU-minutes.", "A calculation may also rest on runs that weren't added for it."]}}